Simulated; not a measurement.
{"formula": "C16H11Cl2NOS", "space_group": "P-1", "property": "refractive index and optical absorption", "method": {"name": "r²SCAN+rVV10 by independent particles, moved to HSE06's gap, without excitons, local fields, phonons or spin–orbit coupling", "program": "dft", "known_error": "In our tests on three crystals of molecules or rare-gas atoms the refractive index was 6 to 9% too high, partly because their relaxed cells are denser than the measured ones."}, "notes": ["Local fields, which are strong in a molecule or a molecular ion, would lower the index most along its bonds, and can halve the birefringence, though they hardly changed a carbonate's.", "The onsets rest on HSE06's gap, which is too narrow in such crystals, and leave out excitons, which lower a real edge and so take back much of that error, or reverse it. In our two tests, that gap lay 0.3 and 0.4 eV above the measured edge of absorption.", "Coordinates of k are in the reciprocal axes of the conventional cell.", "The remaining notes are on the crystal's structure and ground state.", "In a crystal of molecules, the gap in r²SCAN+rVV10 was typically 35 to 45% narrower than by G₀W₀ in our tests."], "structure": {"cell": {"a": 7.854, "b": 9.338, "c": 9.854, "alpha": 89.89, "beta": 76.86, "gamma": 83.05}, "sites": [["C", "2i", -0.0026, 0.1359, 0.1326], ["C", "2i", 0.0032, 1.0007, 0.8126], ["C", "2i", 0.1541, 0.7922, 0.9002], ["C", "2i", 0.1551, 0.0685, 0.7902], ["C", "2i", 0.2, 0.5888, 0.0619], ["C", "2i", 0.2564, 0.4335, 0.6021], ["C", "2i", 0.2825, 0.311, 0.5166], ["C", "2i", 0.307, 0.9968, 0.8205], ["C", "2i", 0.3083, 0.8581, 0.8733], ["C", "2i", 0.3143, 0.5986, 0.2776], ["C", "2i", 0.3322, 0.6439, 0.1279], ["C", "2i", 0.3889, 0.4593, 0.6676], ["C", "2i", 0.4346, 0.2141, 0.4987], ["C", "2i", 0.4384, 0.7585, 0.4303], ["C", "2i", 0.4553, 0.6348, 0.3467], ["C", "2i", 0.4698, 0.708, 0.0597], ["H", "2i", 0.0434, 0.6027, 0.9299], ["H", "2i", 0.1162, 0.9453, 0.2113], ["H", "2i", 0.1161, 0.1884, 0.1135], ["H", "2i", 0.1561, 0.176, 0.7487], ["H", "2i", 0.1359, 0.5074, 0.616], ["H", "2i", 0.1847, 0.6452, 0.3383], ["H", "2i", 0.3123, 0.4819, 0.278], ["H", "2i", 0.3731, 0.5564, 0.7317], ["H", "2i", 0.4281, 0.0462, 0.8014], ["H", "2i", 0.4526, 0.1181, 0.4335], ["H", "2i", 0.426, 0.2767, 0.8876], ["O", "2i", 0.1409, 0.4762, 0.1071], ["N", "2i", 0.1432, 0.653, 0.9537], ["S", "2i", 0.4861, 0.2328, 0.1114], ["Cl", "2i", 0.1209, 0.2738, 0.4324], ["Cl", "2i", 0.2546, 0.8866, 0.4481]], "relaxed_in": "r²SCAN+rVV10", "starting_structure": "a measured one from the Crystallography Open Database"}, "values": {"refractive_index_at_long_wavelengths": 1.85, "electronic_permittivity": 3.43, "refractive_index_at_589_nm": 1.91, "refractive_index_at_589_nm_by_polarisation": {"at 32° from c": 1.74, "at 29° from b": 1.95, "at 32° from a": 2.03}, "birefringence_at_long_wavelengths": 0.255, "birefringence_at_589_nm": 0.286, "abbe_number": 20, "onset_of_direct_absorption_at_1_per_μm_eV": 3.72, "onset_above_band_gap_eV": 0.04, "onset_of_direct_absorption_at_10_per_μm_eV": 4.36, "direct_absorption_at_589_nm_per_μm": 0, "efficiency_of_an_ideal_solar_cell_0.5_μm_thick_by_direct_absorption_percent": 0.4}, "ground_state": {"method": "r²SCAN+rVV10", "program": "dft", "energy_above_hull_meV_per_atom": 261, "magnetic_order": "none"}, "notes_on_the_results": {"notes": ["Every transition is moved up by 0.83 eV, which makes the least direct gap 3.70 eV, as in HSE06. The band gap in HSE06 is 3.68 eV, and without phonons nothing is absorbed between the two.", "The transition across r²SCAN+rVV10's least direct gap, at a point near k = (0.18, 0.39, 0.07), is forbidden or nearly so: its Kane energy 2|p|²/m is under 0.01 eV. The first transition at that point whose mean Kane energy is 1 eV or more lies 1.26 eV higher.", "Some polarisation reaches 1 per μm at 3.70 eV, and at 4.42 eV all of them do, a spread of 0.72 eV. The first polarisation lies at 31° from a and the last at 52° from a, 36° apart. In between, the strongest absorption falls back to 0.01 per μm, at 4.20 eV.", "Up to 11 eV, the mean ε₂, smoothed by 0.1 eV, has 5 peaks, of which the lowest in energy and the most prominent are 0.28 at 3.9 eV, 2.6 at 4.6 eV, 4.8 at 5.3 eV and 4.5 at 5.9 eV.", "The remaining notes are on the crystal's structure and ground state.", "Its volume ends 6% smaller than in the measured structure from which it began. The calculation leaves out thermal and zero-point expansion."]}, "run_times": {"this_property": ["HSE06 single point with band energies (64 atoms, 18 k-points, bands at 8 k-points): 64 s on 32 vCPUs (Intel Xeon).", "r²SCAN+rVV10 single point with independent-particle optics (64 atoms, 24 k-points, 12-point k-mesh for the optics, 269 bands, k·p interpolation between the k-points): 1.9 min on 16 vCPUs (Intel Xeon).", "r²SCAN+rVV10 single point with independent-particle optics (64 atoms, 24 k-points, 1 k-point for the optics, 92 empty bands): 22 s on 16 vCPUs (AMD EPYC).", "Together these used 70 vCPU-minutes."]}}